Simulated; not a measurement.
{"material": "amorphous Ta₅₉Nb₃₆Ba₅ oxide", "family": "optical oxide films and glasses", "design": {"base": "Ta", "second": "Ba", "second_percent": 5, "third": "Nb", "third_percent": 36, "fourth": null, "fourth_percent": 0}, "nominal_atomic_percent": {"Ba": 1.46, "Nb": 10.51, "O": 70.8, "Ta": 17.23}, "method": "One cell of this glass, which learned potentials quenched from the melt and DFT then relaxed. One cell's values scatter about the glass's. Springs kept the hot anions from pairing. So fast a quench leaves more disorder than a real glass has, and the composition may really crystallise or unmix. VASP then calculated the cells in r²SCAN+rVV10 at one k-point, without spin. A cell counts as relaxed if no force is over 0.15 eV/Å. A learned potential proposes how the ions follow a strain or a field, and directions in which it slides are pinned. That can leave one cell's modulus a fifth too high. The moduli are Voigt's averages, an upper bound. Neighbours are counted within 1.32 times the cation's usual distance to its three nearest anions, and their means are over the cations. The mean bond length averages each kind of bond's median. The formation energy is from the elements' crystals and molecules, whose runs had their own cutoff and k-meshes, with no correction. The electrons' responses are plain r²SCAN's. The spectrum is of independent electrons on a finer mesh, with the empty bands raised by HSE06's shift. Tauc's line is fitted where α is 30,000 to 200,000 per cm, and no gap is given where it ends well below the cells' lowest transitions. The index is at 633 nm, from ε∞ in a finite field, with that spectrum's dispersion.", "check_against_measurements": {"summary": "Against measurements on dense films and bulk glasses of oxides and oxynitrides, this method's mean error, and its root-mean-square error in a change, were: density 1% low and 5% (45 cases); Young's modulus 18% low and 21% (29 cases); index 1% high and 3% (34 cases); dielectric constant κ 3% low and 37% (76 cases); Tauc gap 13% low and 23% (31 cases, and 1 with no value). Over amorphous materials of all sorts, they were 1% high and 2% for 50 bond lengths, and 1% high and 13% for 53 coordination numbers. No formation energy or thermal conductivity was compared.", "properties": {"density": {"bar": "met", "least_change_taken_as_resolved": "12%"}, "Young's modulus": {"bar": "missed, with an error in a change of 21% (23% among films), against a bar of 11% and 64% for predicting no change", "least_change_taken_as_resolved": "26%"}, "refractive index": {"bar": "missed, with an error in a change of 4.1% among films, against a bar of 3.5% and 19% for predicting no change", "least_change_taken_as_resolved": "7%"}, "dielectric constant κ": {"bar": "missed, with an error in a change of 37% (45% among films), against a bar of 15% and 90% for predicting no change", "least_change_taken_as_resolved": "57%"}, "Tauc gap": {"bar": "missed, with an error in a change of 23%, against a bar of 9% and 39% for predicting no change", "least_change_taken_as_resolved": "26%"}, "mean bond length": {"bar": "missed, with an error in a change of 2.7% among films, against a bar of 2% and 22% for predicting no change", "least_change_taken_as_resolved": "4%"}, "mean coordination number": {"bar": "missed, with an error in a change of 13% (15% among films), against a bar of 10% and 69% for predicting no change", "least_change_taken_as_resolved": "17%"}}}, "atoms_in_the_cell": {"Ba": 1, "Nb": 11, "O": 71, "Ta": 17}, "density_g_per_cm3": 6.301, "youngs_modulus_gpa": 86.455, "mean_coordination": 5.69, "mean_bond_length_angstrom": 2.006, "formation_energy_ev_per_atom": -2.967, "bulk_modulus_gpa": 66.146, "shear_modulus_gpa": 33.714, "failures": [], "structure_from_the_learned_potential": {"cubic_cell_side_angstrom": 11.273, "positions_angstrom": {"Ba": [[8.232, 7.146, 1.913]], "Nb": [[1.429, 0.594, 4.627], [2.839, 8.106, 9.032], [10.4, 7.871, 5.783], [6.173, 8.223, 9.918], [10.211, 10.648, 2.19], [4.584, 11.221, 10.167], [5.126, 4.994, 5.783], [0.907, 5.221, 2.362], [1.542, 5.916, 6.369], [8.039, 2.695, 6.151], [8.932, 10.988, 5.353]], "O": [[5.084, 0.064, 3.637], [5.951, 6.994, 0.147], [10.885, 6.263, 1.144], [1.096, 7.598, 5.578], [6.852, 7.994, 8.152], [7.767, 9.946, 6.292], [3.334, 0.351, 0.154], [9.818, 3.142, 0.466], [3.189, 5.264, 5.737], [4.596, 4.829, 1.189], [4.546, 2.713, 4.627], [7.463, 2.628, 7.897], [8.744, 10.807, 3.481], [6.562, 10.071, 10.241], [9.18, 2.821, 4.146], [9.945, 7.406, 4.139], [4.992, 4.102, 7.497], [1.808, 6.889, 2.525], [10.337, 9.764, 5.579], [6.088, 4.236, 9.933], [3.989, 2.442, 9.717], [5.384, 9.656, 5.725], [8.481, 7.337, 6.381], [1.687, 9.542, 8.884], [0.244, 9.284, 2.272], [0.796, 4.621, 9.374], [10.691, 0.657, 1.028], [8.788, 0.881, 10.351], [6.839, 3.999, 5.579], [11.116, 0.305, 3.736], [7.899, 4.529, 2.073], [4.63, 6.942, 9.335], [7.831, 1.585, 1.55], [3.174, 9.722, 1.954], [5.668, 11.112, 0.996], [7.08, 1.177, 5.263], [1.798, 7.41, 10.585], [0.048, 0.398, 9.403], [3.267, 4.872, 10.057], [0.651, 4.195, 6.751], [10.347, 6.332, 9.616], [1.477, 4.716, 0.62], [9.587, 3.938, 6.347], [5.631, 6.706, 6.148], [1.114, 2.288, 10.931], [10.802, 6.292, 7.006], [8.078, 7.771, 10.27], [2.436, 4.115, 2.932], [6.128, 1.211, 10.032], [10.773, 3.919, 2.789], [4.543, 2.179, 1.936], [8.632, 10.14, 1.017], [3.481, 0.062, 8.682], [8.621, 5.364, 8.245], [3.4, 0.137, 5.628], [10.161, 2.968, 9.005], [1.788, 9.863, 4.5], [3.388, 8.619, 7.204], [2.505, 0.858, 3.129], [5.159, 5.086, 3.843], [0.566, 5.283, 4.469], [1.021, 0.108, 6.562], [2.114, 6.587, 8.028], [5.184, 1.494, 7.199], [4.269, 9.232, 10.004], [0.94, 2.422, 4.913], [3.528, 8.157, 4.181], [1.829, 2.147, 8.311], [7.087, 8.053, 4.078], [9.973, 8.565, 7.994], [9.46, 1.242, 6.272]], "Ta": [[10.381, 4.686, 8.136], [2.05, 8.714, 2.969], [6.844, 8.238, 5.815], [4.243, 3.855, 2.756], [8.771, 7.333, 8.511], [0.547, 6.053, 10.771], [7.48, 0.187, 0.25], [2.213, 3.215, 9.796], [3.56, 9.41, 5.573], [1.532, 0.195, 8.313], [10.884, 3.688, 4.879], [4.097, 0.31, 2.049], [4.927, 5.453, 10.672], [5.627, 2.699, 8.658], [8.92, 3.096, 2.149], [10.455, 1.802, 10.481], [5.115, 1.103, 5.311]]}}, "structure_relaxed_by_dft": {"cubic_cell_side_angstrom": 11.228, "positions_angstrom": {"Ba": [[8.134, 7.139, 1.903]], "Nb": [[1.407, 0.591, 4.604], [2.83, 8.08, 9.024], [10.337, 7.795, 5.695], [6.134, 8.224, 9.874], [10.142, 10.597, 2.177], [4.537, 0.037, 10.106], [5.122, 5.019, 5.761], [0.893, 5.181, 2.359], [1.537, 5.902, 6.347], [8.017, 2.69, 6.101], [8.935, 10.969, 5.319]], "O": [[5.029, 11.228, 3.631], [5.921, 6.985, 0.161], [10.852, 6.204, 1.141], [1.114, 7.568, 5.514], [6.806, 8.027, 8.11], [7.771, 9.975, 6.316], [3.272, 0.369, 0.145], [9.782, 3.163, 0.46], [3.187, 5.23, 5.741], [4.556, 4.786, 1.188], [4.571, 2.653, 4.607], [7.468, 2.629, 7.878], [8.671, 10.762, 3.449], [6.538, 10.08, 10.136], [9.125, 2.808, 4.149], [9.887, 7.271, 4.064], [4.998, 4.084, 7.476], [1.827, 6.828, 2.544], [10.288, 9.677, 5.49], [6.098, 4.207, 9.935], [3.998, 2.321, 9.685], [5.346, 9.758, 5.793], [8.429, 7.359, 6.344], [1.651, 9.49, 8.888], [0.255, 9.25, 2.276], [0.8, 4.578, 9.346], [10.624, 0.672, 1.028], [8.755, 0.879, 10.288], [6.831, 4.018, 5.572], [11.015, 0.312, 3.747], [7.842, 4.51, 2.088], [4.616, 6.929, 9.304], [7.781, 1.582, 1.537], [3.172, 9.643, 1.909], [5.621, 11.032, 0.965], [7.083, 1.168, 5.234], [1.847, 7.37, 10.597], [0.018, 0.373, 9.382], [3.293, 4.815, 9.956], [0.644, 4.169, 6.746], [10.333, 6.297, 9.541], [1.514, 4.692, 0.615], [9.537, 3.942, 6.33], [5.601, 6.744, 6.113], [1.131, 2.259, 10.882], [10.751, 6.259, 6.92], [8.04, 7.77, 10.231], [2.421, 4.048, 2.927], [6.143, 1.249, 10.033], [10.736, 3.861, 2.808], [4.539, 2.131, 1.929], [8.597, 10.084, 0.987], [3.431, 0.046, 8.599], [8.566, 5.382, 8.2], [3.331, 0.182, 5.621], [10.099, 2.962, 8.969], [1.779, 9.818, 4.483], [3.37, 8.564, 7.188], [2.457, 0.826, 3.086], [5.146, 5.072, 3.832], [0.592, 5.246, 4.452], [0.96, 0.048, 6.526], [2.061, 6.569, 8.021], [5.214, 1.449, 7.197], [4.249, 9.237, 9.957], [0.978, 2.411, 4.933], [3.567, 8.156, 4.175], [1.802, 2.124, 8.24], [7.045, 8.162, 4.074], [9.978, 8.544, 7.968], [9.48, 1.258, 6.245]], "Ta": [[10.333, 4.669, 8.124], [2.048, 8.658, 2.959], [6.797, 8.309, 5.819], [4.229, 3.796, 2.767], [8.741, 7.34, 8.466], [0.581, 6.01, 10.723], [7.438, 0.188, 0.218], [2.231, 3.165, 9.727], [3.519, 9.402, 5.57], [1.493, 0.163, 8.27], [10.855, 3.66, 4.891], [4.067, 0.262, 2.028], [4.922, 5.427, 10.648], [5.669, 2.706, 8.626], [8.874, 3.079, 2.144], [10.416, 1.792, 10.455], [5.11, 1.032, 5.318]]}}, "run_times": ["melt and quench on the learned potential PET-MAD-S 1.6 (with VASP's single points, to correct its pressure), 6 runs (100 to 102 atoms): 6,386 to 9,798 s each on 4 vCPUs (AMD EPYC, Intel Xeon).", "r²SCAN+rVV10 relaxation in VASP, 6 runs (100 to 102 atoms): 837 to 1,450 s each on 16 vCPUs (AMD EPYC).", "r²SCAN response to a field in VASP, 4 runs (100 to 102 atoms): 2,806 to 4,291 s each on 16 vCPUs (AMD EPYC).", "r²SCAN+rVV10 force constants in VASP, 4 runs (100 to 102 atoms): 573 to 1,289 s each on 16 vCPUs (AMD EPYC, Intel Xeon).", "r²SCAN+rVV10 elastic constants in VASP, 6 runs (100 to 102 atoms): 946 to 1,542 s each on 16 vCPUs (AMD EPYC, Intel Xeon).", "HSE06 levels in VASP, 4 runs (100 to 102 atoms): 459 to 495 s each on 16 vCPUs (AMD EPYC).", "r²SCAN optical spectrum in VASP, 4 runs (100 to 102 atoms): 801 to 1,550 s each on 16 vCPUs (AMD EPYC, Intel Xeon)."]}